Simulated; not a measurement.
{"series": "Capture at the levels of Mg_Zr in monoclinic ZrO₂", "what_changes": "the charge", "about": "These values are gathered from the members' own records, and the series may have further members that aren't given here. A pair of members is compared in the methods that have both. The methods disagree on it if two put it in opposite orders, each by more than any stated margin, and it's otherwise too close to tell if one is within that margin. Signs are counted likewise. A percentage is null where the mean size is within the margin. Agreement between methods doesn't show that they're right.", "quantities": [{"quantity": "the level above the valence band, in eV", "methods_and_checks": ["DFT, in supercells of 120 to 224 sites, with the screened hybrid HSE06, r²SCAN with 1/ε∞ of exact exchange (DD-r²SCAN), the middle-range hybrid HISS and plain r²SCAN. Each has its own band edges and its own curves, along the line between the two charges' minima. A small v is a vacancy. HSE06's levels passed their lab check, missing 55 measured ones, mostly in Si, Ge and GaN, by 0.13 eV on average (10% of the gap), while HISS's and r²SCAN's failed it. HSE06's differences within a host missed by 0.14 eV, nearly their own mean size, its only three in oxides were about 0.4 eV too shallow, and no gate oxide or silicon nitride was checked."], "members": [{"member": "(+2/+1)", "note": "Its own record has further notes. The search for starts, in HSE06 or r²SCAN, met a state well under its own lowest Mg_Zr(+2), at this charge or another, in which the host had rearranged further or another defect had formed. That state wasn't taken as a start. The search for starts, in HSE06 or r²SCAN, met a state well under its own lowest Mg_Zr(+1), at this charge or another, in which the host had rearranged further or another defect had formed. That state wasn't taken as a start.", "HSE06": 0.27, "DD-r²SCAN": 0.66, "HISS": 0.76}, {"member": "(+1/0)", "note": "Its own record has further notes. The search for starts, in HSE06 or r²SCAN, met a state well under its own lowest Mg_Zr(+1), at this charge or another, in which the host had rearranged further or another defect had formed. That state wasn't taken as a start.", "HSE06": 0.7, "DD-r²SCAN": 1.13, "HISS": 1.25}, {"member": "(0/-1)", "note": "-1 is never the stable charge. Its own record has further notes.", "DD-r²SCAN": 1.85, "HISS": 2.2, "r²SCAN": 0.76}, {"member": "(-1/-2)", "note": "-1 is never the stable charge.", "HSE06": 1.04, "DD-r²SCAN": 1.48, "HISS": 1.63, "r²SCAN": 0.36}]}, {"quantity": "the mean of the two charges' relaxation energies, in eV", "methods_and_checks": ["DFT, in supercells of 120 to 224 sites, with the screened hybrid HSE06, r²SCAN with 1/ε∞ of exact exchange (DD-r²SCAN), the middle-range hybrid HISS and plain r²SCAN. Each has its own band edges and its own curves, along the line between the two charges' minima. A small v is a vacancy. These missed their lab check: 20 in HSE06, mostly in GaN, were too large by 0.17 eV on average (53% of their mean), as an offset and not a factor, though changes within a host were good to 28%."], "members": [{"member": "(+2/+1)", "note": "Its own record has further notes. HSE06's and DD-r²SCAN's rest on an extended curve.", "HSE06": 1.13, "DD-r²SCAN": 1.26, "HISS": 1.27}, {"member": "(+1/0)", "note": "Its own record has further notes. HSE06's and DD-r²SCAN's rest on an extended curve.", "HSE06": 1.24, "DD-r²SCAN": 1.4, "HISS": 1.53}, {"member": "(0/-1)", "note": "-1 is never the stable charge. Its own record has further notes. HSE06's, DD-r²SCAN's, HISS's and r²SCAN's rest on an extended curve.", "HSE06": 3.45, "DD-r²SCAN": 3.48, "HISS": 4.17}, {"member": "(-1/-2)", "note": "-1 is never the stable charge. HSE06's, DD-r²SCAN's and r²SCAN's rest on an extended curve.", "HSE06": 1.28, "DD-r²SCAN": 1.4, "HISS": 1.54}]}, {"quantity": "the classical barrier to capturing an electron, in eV, where the level is in the gap and the curves give one under 2.5", "methods_and_checks": ["DFT, in supercells of 120 to 224 sites, with the screened hybrid HSE06, r²SCAN with 1/ε∞ of exact exchange (DD-r²SCAN), the middle-range hybrid HISS and plain r²SCAN. Each has its own band edges and its own curves, along the line between the two charges' minima. A small v is a vacancy. These missed their lab check: half of 16 in HSE06 were 0.12 to 2.3 eV where the measured activation energy is under 0.09, so a high one doesn't show that the real capture is slow."], "members": [{"member": "(+2/+1)", "note": "Its own record has further notes. HSE06's is over 2.5."}, {"member": "(+1/0)", "note": "Its own record has further notes."}, {"member": "(0/-1)", "note": "-1 is never the stable charge. Its own record has further notes. HSE06's, DD-r²SCAN's, HISS's and r²SCAN's rest on an extended curve.", "HSE06": 0.03, "DD-r²SCAN": 0.0, "HISS": 0.06, "r²SCAN": 0.02}, {"member": "(-1/-2)", "note": "-1 is never the stable charge."}]}, {"quantity": "the classical barrier to capturing a hole, in eV, where the level is in the gap and the curves give one under 2.5", "methods_and_checks": ["DFT, in supercells of 120 to 224 sites, with the screened hybrid HSE06, r²SCAN with 1/ε∞ of exact exchange (DD-r²SCAN), the middle-range hybrid HISS and plain r²SCAN. Each has its own band edges and its own curves, along the line between the two charges' minima. A small v is a vacancy. These missed their lab check: half of 16 in HSE06 were 0.12 to 2.3 eV where the measured activation energy is under 0.09, so a high one doesn't show that the real capture is slow."], "members": [{"member": "(+2/+1)", "note": "Its own record has further notes. HSE06's, DD-r²SCAN's and HISS's rest on an extended curve.", "DD-r²SCAN": 0.06, "HISS": 0.07}, {"member": "(+1/0)", "note": "Its own record has further notes. HSE06's, DD-r²SCAN's and HISS's rest on an extended curve.", "HSE06": 0.03, "DD-r²SCAN": 0.0, "HISS": 0.02}, {"member": "(0/-1)", "note": "-1 is never the stable charge. Its own record has further notes."}, {"member": "(-1/-2)", "note": "-1 is never the stable charge. HSE06's, DD-r²SCAN's, HISS's and r²SCAN's rest on an extended curve.", "HSE06": 0.0, "DD-r²SCAN": 0.01, "HISS": 0.0, "r²SCAN": 0.03}]}]}